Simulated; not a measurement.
{"formula": "WOF3", "space_group": "C2/m", "property": "relaxed structure and formation energy", "method": {"name": "r²SCAN+U+rVV10 (U = 3 eV on W)", "program": "dft", "known_error": "On oxides and halides with a U in our tests, it missed measured formation enthalpies by 0.03 eV per atom and volumes by 2% on average; but in 131 F-rich crystals, r²SCAN+rVV10, mostly without a U, made every volume smaller than the measured one, by 6% on average. Its competing phases and elements may have used any of our builds. Put on one zero, their energies agreed within 0.13 meV per atom in nine of ten, but about one magnetic run in fifty ended in another state."}, "notes": ["A learned potential took the relaxation's first steps, and DFT finished it. No distortion of lower symmetry was looked for, except any that an order of spins or orbitals brings, so the crystal may be unstable against one.", "The values with spin–orbit coupling rest on a further run, with no atom moved and the spins started along c. All the others leave it out.", "The energies of the metals with a U, and of O₂, F₂ and Cl₂, each have a shift that is fitted to measured formation enthalpies.", "In our tests on fluorides of Cr and Co, the method favoured the metal's higher valence by about 0.2 eV per metal atom, which bears on the energy above the hull.", "A label such as O1 counts that element's sites, in the structure's order.", "The formation energy is relative to W's fitted energy, O₂'s fitted energy and F₂'s fitted energy.", "Its gap is called direct or indirect in the zone of the magnetic cell, which is twice as large as the crystal's primitive cell and folds its bands.", "The formation energy isn't corrected for spin–orbit coupling.", "The magnetic orders were compared without spin–orbit coupling, which is strong on W, and can change which is lowest.", "r²SCAN+U+rVV10 can choose the wrong magnetic order, or give one to a crystal that really has none.", "A U can give moments to a compound with one d electron that really has none, as it does the metal SrVO₃, and VO₂, whose ions really pair."], "caution": "Some of these results are doubtful; see the notes after them.", "structure": {"cell": {"a": 5.527, "b": 8.126, "c": 5.509, "beta": 90.17}, "sites": [["W", "4i", 0.2228, 0, 0.2491], ["O", "2a", 0, 0, 0], ["O", "2c", 0, 0, 0.5], ["F", "2b", 0, 0.5, 0], ["F", "2d", 0, 0.5, 0.5], ["F", "8j", 0.2185, 0.2732, 0.756]], "relaxed_in": "r²SCAN+U+rVV10 (U = 3 eV on W)", "before_relaxation": {"source": "a guess, made by putting other elements into another crystal's structure, and relaxing or resizing it with learned potentials", "space_group": "Cmcm", "cell": {"a": 8.777, "b": 5.559, "c": 5.485}, "sites": [["W", "4c", 0, 0.2233, 0.25], ["O", "4a", 0, 0, 0], ["F", "4b", 0, 0.5, 0], ["F", "8g", 0.2085, 0.2747, 0.25]]}}, "values": {"formation_energy_eV_per_atom": -2.598, "energy_above_hull_meV_per_atom": 0, "band_gap_eV": 0.67, "gap_is_direct": false, "least_direct_gap_eV": 0.68, "density_g_per_cm3": 6.9, "volume_Å3_per_atom": 12.37, "magnetic_order": "antiferromagnetic", "kind_of_order_is_decided_in_this_method": true, "net_moment_μB_per_formula_unit": 0.0, "band_gap_with_spin_orbit_eV": 0.55, "dimensions_of_bonding": 2, "is_polar": false, "nearest_neighbours_Å": {"W–O": 1.84, "W–F": 1.87}, "neighbours": {"W": "2 O at 1.84 and 1.85 Å and 4 F (2 at 1.87 and 2 at 2.06 Å) [WO₂F₄ octahedron, uneven bonds, angles 82 to 97°]", "O1": "2 W at 1.84 Å (180° apart)", "O2": "2 W at 1.85 Å (180° apart)", "F1": "2 W at 2.06 Å (180° apart)", "F2": "2 W at 2.06 Å (180° apart)", "F3": "1 W at 1.87 Å"}, "shortest_distances_of_other_pairs_Å": {"W–W": 3.68}, "lowest_mixture_of_other_formulas": [{"formula": "WOF4", "space_group": "I4", "share_of_atoms": 0.72, "formation_energy_eV_per_atom": -2.703, "structure_is_from": "the Materials Project"}, {"formula": "WF3", "space_group": "R-3c", "share_of_atoms": 0.16, "formation_energy_eV_per_atom": -2.501, "structure_is_from": "our own calculations"}, {"formula": "WO2", "space_group": "P4_2/mnm", "share_of_atoms": 0.12, "formation_energy_eV_per_atom": -2.02, "structure_is_from": "the Materials Project"}], "energy_above_that_mixture_meV_per_atom": -10}, "notes_on_the_results": {"notes": ["The hull is built from a list of measured and predicted phases of these elements, in the same method. Most of those were relaxed by a learned potential and then loosely by DFT, which in a few left the potential's cell as it was. Where a further search of such a phase's structure and magnetic order ended lower and lowers the hull, that result counts.", "The crystal's structure is within 0.1 Å of space group Cmcm.", "The crystal's relaxation began in space group Cmcm with 10 atoms in the primitive cell, and didn't keep that symmetry.", "Through its 2 O and 4 F, W shares corners with 4 W (W–O/F–W 180°).", "The strongest bonds, judged by their lengths, form layers, and the shortest contact between those is F–F at 2.74 Å.", "Another structure of this formula, one from the Materials Project in space group P2_12_12_1, lies 4 meV per atom below the crystal, which counts as a tie, and its volume is about 2% larger.", "Occupations of the d shells' natural orbitals, out of 1 for each spin, with U = 3 eV on W: W, majority 0.69, 0.67, 0.32, 0.31, 0.26 and minority 0.31, 0.30, 0.26, 0.24, 0.21.", "The gap in r²SCAN+U+rVV10 may be too narrow, but a U on Mo or W can also open a gap in a crystal that is really a metal."]}, "run_times": {"relaxation_and_ground_state": ["The learned potential PET-MAD, first guess at the structure, which DFT may not use (10 atoms): 10 s on 4 vCPUs (Intel Xeon).", "r²SCAN+U+rVV10 single point, 11 runs (10 atoms): from 7 s (72 k-points, spin-polarised) to 35 s (192 k-points, spin-polarised, light settings) on 4 vCPUs, summing to 2.9 min.", "r²SCAN+U+rVV10 single point, 21 runs (spin-polarised, light settings): from 4 s (10 atoms, 192 k-points) to 25 s (20 atoms, 120 k-points) on 16 vCPUs, summing to 4.0 min.", "r²SCAN+U+rVV10 search for the lowest filling of the orbitals, 2 runs (10 atoms, 3×3×3 k-mesh, spin-polarised, light settings): 89 s to 2.5 min each on 4 vCPUs.", "r²SCAN+U+rVV10 single point, 2 runs (10 atoms, 72 k-points, spin-polarised): 25 s to 1.9 min each on 4 vCPUs.", "r²SCAN+U+rVV10 relaxation, 12 runs (spin-polarised): from 10 s (10 atoms, 144 k-points, 6 steps) to 51 s (10 atoms, 300 k-points, 12 steps) on 16 vCPUs, summing to 5.6 min.", "r²SCAN+U+rVV10 single point with band energies, 4 runs (20 atoms, spin-polarised): from 6 s (60 k-points, bands at 13 k-points) to 53 s (168 k-points, bands at 298 k-points) on 16 vCPUs, summing to 85 s.", "r²SCAN+U+rVV10+SOC single point with band energies, 2 runs (20 atoms, 60 k-points): 25 s (with a search for the band edges over many further k-points) and 27 s (bands at 13 k-points) on 16 vCPUs (AMD EPYC).", "Together these used 3.8 vCPU-hours."]}}